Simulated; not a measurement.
{"formula": "Pr9Ga4", "space_group": "I4/m", "property": "surface energy and work function", "of": {"face": "(1 0 0)", "termination": "half a plane of Pr, with Pr at 1.13 Å and PrGa at 1.39 Å beneath it as cut"}, "method": {"name": "r²SCAN on a slab", "program": "our DFT code", "known_error": "In our r²SCAN tests, work functions were 0.2 eV too low on average and up to 0.7 (37 faces of 16 crystals), and five elements' mean surface energies within 21% of measurement; compounds' are untested."}, "notes": ["The surface stress is rough: in our test on one face of a metal, it went from 0.8 to 1.9 N/m with the mesh and the thickness.", "The cut leaves half of one plane on each side, and a face that ends in a whole plane can have very different values.", "The cut breaks 18.8 Pr–Pr (3.73 to 3.90 Å) and 12.5 Pr–Ga (3.04 to 3.86 Å) bonds per nm², for the two new faces together.", "The slab is bare and stoichiometric. A learned potential (PET-OMat) chose its cut and starting positions, from which r²SCAN relaxed it. A reconstruction may have been missed, and no other thickness was tried.", "The remaining notes are on the crystal's structure and ground state.", "Pr is calculated as trivalent, with its 4f electrons held in the core, so their moment and levels are left out. Its PAW file is pslibrary's, regenerated with an added f projector that was set by agreement with VASP."], "structure": {"cell": {"a": 12.21, "c": 5.225}, "sites": [["Pr", "2a", 0, 0, 0], ["Pr", "8h", 0.0928, 0.3698, 0], ["Pr", "8h", 0.3149, 0.6141, 0], ["Ga", "8h", 0.1137, 0.7695, 0]], "relaxed_in": "r²SCAN", "starting_structure": "a calculated one from the Materials Project", "slab": {"atoms": 52, "thickness_A": 12.2, "surface_cell": {"a": 10.45, "b": 12.21, "gamma": 90.0}}}, "values": {"surface_energy_J_per_m2": 0.94, "work_function_eV": 3.1, "tensile_surface_stress_averaged_over_directions_N_per_m": 0.9, "outer_atoms_move_out_from_slab_middle_A": {"Pr": -0.27}}, "ground_state": {"method": "r²SCAN", "program": "our DFT code", "energy_above_hull_meV_per_atom": 4, "magnetic_order_without_4f_moments": "none"}, "notes_on_the_results": {"notes": ["Another cut of this face gives 0.95 J/m², as the mean of its two sides."]}, "run_times": {"this_property": ["The learned potential PET-OMat, first guess at the structure, which DFT may not use (13 atoms): 9 s on 4 vCPUs (AMD EPYC).", "The learned potential PET-OMat, screening and relaxations of candidate slabs, 3 runs (at most 112 atoms): from 50 s (1 face) to 4.7 min (13 faces) on 16 vCPUs, summing to 6.3 min.", "Our DFT code, r²SCAN relaxation in a fixed cell, 6 runs (cell with vacuum): from 56 s (26 atoms, 28 k-points, 6 steps) to 5.2 min (52 atoms, 16 k-points, 8 steps) on 16 vCPUs, summing to 12 min.", "Our DFT code, r²SCAN single point, 11 runs: from 23 s (13 atoms, 625 k-points) to 3.5 min (52 atoms, 36 k-points, cell with vacuum) on 16 vCPUs, summing to 14 min.", "Together these used 8.6 vCPU-hours.", "These runs were for 6 cuts of its faces together."]}}